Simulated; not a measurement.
{"formula": "Ti2Fe3Ge", "space_group": "R-3m", "property": "relaxed structure and formation energy", "method": {"name": "r²SCAN", "program": "dft", "known_error": "On magnetic metals in our tests, it missed measured formation enthalpies by 0.08 eV per atom and volumes by 2% on average. Its competing phases and elements may have used any of our builds. Put on one zero, their energies agreed within 0.13 meV per atom in nine of ten, but about one magnetic run in fifty ended in another state."}, "notes": ["A learned potential took the relaxation's first steps, and DFT finished it. No distortion of lower symmetry was looked for, except any that an order of spins or orbitals brings, so the crystal may be unstable against one.", "The hull is built from a list of measured and predicted phases of these elements, in the same method. Most of those were relaxed by a learned potential and then loosely by DFT, which in a few left the potential's cell as it was.", "In our tests the cohesive energies of 22 transition metals missed by 0.4 eV per atom on average, and a compound carries its elements' errors in proportion.", "The states at the Fermi level are averaged over about 0.1 eV.", "The formation energy is relative to ω-Ti (lower in r²SCAN than its usual form), ferromagnetic bcc Fe and diamond Ge.", "r²SCAN puts the magnetic metals Cr, Fe and Co too low in energy beside many of their compounds, so one that has been made can seem unstable, most of all where that element is among its competing phases. In our tests, the formation energies of CoSb, Co₂P, Zr₂Co, HfCo₂, FeGe, FeSi and Cr₃Si lay about 0.1 to 0.2 eV per atom above measured ones, but those of Pt's alloys with Cr or Fe (CrPt₃, FePt, FePt₃ and Fe₃Pt) lay about as far below.", "r²SCAN can give a metal moments that are too large, or that the real one lacks, and can choose the wrong order."], "caution": "Some of these results are doubtful; see the notes after them.", "structure": {"cell": {"a": 4.814, "c": 12.059}, "sites": [["Ti", "6c", 0, 0, 0.3775], ["Fe", "9d", 0.5, 0, 0.5], ["Ge", "3a", 0, 0, 0]], "relaxed_in": "r²SCAN", "before_relaxation": {"source": "a calculated one from the Alexandria database", "space_group": "R-3m", "cell": {"a": 4.839, "c": 11.926}, "sites": [["Ti", "6c", 0, 0, 0.3779], ["Fe", "9d", 0.5, 0, 0.5], ["Ge", "3a", 0, 0, 0]]}}, "values": {"formation_energy_eV_per_atom": -0.358, "energy_above_hull_meV_per_atom": 25, "cohesive_energy_eV_per_atom": 4.9, "band_gap_eV": 0.0, "states_at_fermi_level_per_eV_per_atom": 0.36, "unenhanced_sommerfeld_coefficient_mJ_per_K2_per_mol_of_atoms": 0.86, "density_g_per_cm3": 6.91, "volume_Å3_per_atom": 13.44, "magnetic_order": "ferrimagnetic", "kind_of_order_is_decided_in_this_method": true, "net_moment_μB_per_formula_unit": 4.14, "dimensions_of_bonding": 3, "is_polar": false, "nearest_neighbours_Å": {"Fe–Fe": 2.41, "Fe–Ge": 2.44, "Ti–Fe": 2.82}, "neighbours": {"Ti": "9 Fe (6 at 2.82 and 3 at 2.90 Å), 3 Ge at 2.83 Å and 4 Ti (1 at 2.95 and 3 at 2.98 Å)", "Fe": "4 Fe at 2.41 Å, 2 Ge at 2.44 Å and 6 Ti (4 at 2.82 and 2 at 2.90 Å) [icosahedron]", "Ge": "6 Fe at 2.44 Å and 6 Ti at 2.83 Å [icosahedron]"}, "lowest_mixture_of_other_formulas": [{"formula": "Ti5Ge3", "space_group": "P6_3/mcm", "share_of_atoms": 0.444, "formation_energy_eV_per_atom": -0.75, "structure_is_from": "the Materials Project"}, {"formula": "Fe", "share_of_atoms": 0.389}, {"formula": "TiFe2", "space_group": "Fd-3m", "share_of_atoms": 0.167, "formation_energy_eV_per_atom": -0.218, "structure_is_by_analogy": true}], "energy_above_that_mixture_meV_per_atom": 11}, "notes_on_the_results": {"notes": ["The crystal lies 25 meV per atom above another structure of this formula, one built by analogy with a form of Zr₂Fe₃Ge, in space group P6_3/mmc. That structure has a formation energy of −0.383 eV per atom and 13.4 Å³ per atom, and is listed with 12 atoms in its primitive cell. On its own mesh of k-points, that structure's gap is zero in r²SCAN.", "The TiFe₂ in the mixture lies 7 meV per atom below a measured form, which is in space group P6_3/mmc (COD 1539904)."]}, "run_times": {"relaxation_and_ground_state": ["The learned potential PET-OMat, first guess at the structure, which DFT may not use (6 atoms): 11 s on 4 vCPUs (AMD EPYC).", "r²SCAN single point, 2 runs (6 atoms, spin-polarised): 17 s (5×5×5 k-mesh) and 45 s (8×8×8 k-mesh, light settings) on 4 vCPUs (Intel Xeon).", "r²SCAN relaxation, 2 runs (6 atoms, 8×8×8 k-mesh, spin-polarised): 9 s (2 steps) and 14 s (6 steps) on 16 vCPUs.", "r²SCAN single point, 15 runs: from 8 s (6 atoms, 8×8×8 k-mesh, light settings) to 54 s (6 atoms, 8×8×8 k-mesh, spin-polarised, light settings) on 4 vCPUs (Intel Xeon), summing to 5.6 min.", "r²SCAN single point, 3 runs (12 atoms, 256 k-points, spin-polarised, light settings): 7 to 23 s each on 16 vCPUs, summing to 52 s.", "r²SCAN single point with band energies (6 atoms, 10×10×10 k-mesh, bands at 288 k-points, spin-polarised): 8 s on 16 vCPUs (AMD EPYC).", "Together these used 50 vCPU-minutes."]}}